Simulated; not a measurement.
{"formula": "Mg3Ni2Sn2", "space_group": "R-3m", "property": "plasma frequency and Fermi velocity", "method": {"name": "r²SCAN", "program": "The DFT code and BoltzTraP2 26.3.1", "known_error": "In our tests on 28 metals, its plasma frequencies missed the measured ones by 13% in the median and were mostly too high, most of all in the magnets Fe and FeSn, at 1.7 and 2.6 times the measured."}, "notes": ["BoltzTraP2 interpolated the bands from 512 irreducible k-points. The sums over the Fermi surface are at 300 K, without spin–orbit coupling. The plasma frequency is Drude's, unscreened. All electrons are taken to have one mean free path λ, which isn't calculated. Correlations that make electrons heavier are left out."], "structure": {"cell": {"a": 4.462, "c": 21.577}, "sites": [["Mg", "3a", 0, 0, 0], ["Mg", "6c", 0, 0, 0.1351], ["Ni", "6c", 0, 0, 0.2609], ["Sn", "6c", 0, 0, 0.4001]], "relaxed_in": "r²SCAN", "starting_structure": "a calculated one from the Alexandria database"}, "values": {"plasma_frequency_eV": 5.26, "rms_fermi_velocity_1e5_m_per_s": 7.55, "resistivity_times_mean_free_path_1e-16_ohm_m2": 13.9, "lowest_plasma_frequency_eV": 4.67, "highest_plasma_frequency_eV": 5.53, "resistivity_times_mean_free_path_along_best_axis_1e-16_ohm_m2": 13.2, "resistivity_times_mean_free_path_along_worst_axis_1e-16_ohm_m2": 15.8}, "ground_state": {"method": "r²SCAN", "program": "dft", "energy_above_hull_meV_per_atom": 70, "magnetic_order": "none"}, "notes_on_the_results": {"notes": ["The plasma frequency is 5.53 eV in the ab plane and 4.67 along c, with a root mean square of 5.26. On their own k-mesh, these sums have 0.33 states per eV and atom at the Fermi level.", "The resistivity times λ is 13.2 × 10⁻¹⁶ Ω m² in the ab plane and 15.8 along c, with a harmonic mean of 13.9."]}, "run_times": {"this_property": ["r²SCAN single point with band energies, 2 runs (7 atoms, 392 k-points): 12 s (bands at 88 k-points) and 13 s (bands at 169 k-points) on 4 vCPUs (AMD EPYC).", "r²SCAN single point with band energies, 3 runs (7 atoms, 392 k-points): from 9 s (bands at 512 k-points) to 10 s (bands at 320 k-points) on 16 vCPUs (AMD EPYC), summing to 29 s.", "BoltzTraP2, band interpolation and Boltzmann transport, 3 runs (7 atoms, 6 bands): from 18 s (88 irreducible k-points) to 27 s (512 irreducible k-points) on 4 vCPUs (Intel Xeon), summing to 71 s.", "Together these used 14 vCPU-minutes."]}}